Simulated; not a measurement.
{"formula": "C26H30N8O6S2", "space_group": "P-1", "property": "Bader charges", "method": {"name": "r²SCAN+rVV10, with Bader's analysis of the density", "program": "our DFT code", "known_error": "In our tests on over 100 crystals, our DFT code's and VASP's mean charges of an element differed by 0.01 e in the median, and by about 0.3 e at most, in perchlorates, where our DFT code's match a calculation with all the electrons."}, "notes": ["Sites are numbered by element in the order of the structure's list, and are given only where an element's atoms differ by 0.05 e or more.", "A Bader charge is not an oxidation state: in a salt it's usually smaller, and in an alloy it also counts how the atoms share the space.", "Our own script averages the atoms' charges, and gives any maximum of the density on a bond between two like atoms of a non-metal or metalloid to those atoms.", "The remaining notes are on the crystal's structure and ground state.", "In a crystal of molecules, the gap in r²SCAN+rVV10 was typically 35 to 45% narrower than by G₀W₀ in our tests."], "values": {"mean_charges_e": {"C": 0.13, "H": 0.24, "O": -1.41, "N": -1.12, "S": 3.38}, "charges_of_unlike_sites_e": {"C1": -0.04, "C2": -0.01, "C3": 1.84, "C4": -0.05, "C5": 0.0, "C6": -0.05, "C7": -0.02, "C8": -0.05, "C9": -0.04, "C10": -0.21, "C11": 0.36, "C12": -0.02, "C13": -0.01, "H1": 0.09, "H2": 0.5, "H3": 0.1, "H4": 0.05, "H5": 0.5, "H6": 0.05, "H7": 0.49, "H8": 0.51, "H9": 0.05, "H10": 0.51, "H11": 0.11, "H12": 0.48, "H13": 0.05, "H14": 0.08, "H15": 0.05, "N1": -1.34, "N2": -1.34, "N3": -1.31, "N4": -0.5}, "mean_basin_volumes_Å3": {"C": 10.5, "H": 4.8, "O": 17.3, "N": 15.9, "S": 5.0}}, "structure": {"cell": {"a": 6.063, "b": 7.168, "c": 15.675, "alpha": 93.27, "beta": 95.19, "gamma": 95.9}, "sites": [["C", "2i", 0.0053, 0.0654, 0.1976], ["C", "2i", 0.0407, 0.9713, 0.9586], ["C", "2i", 0.0574, 0.7548, 0.5822], ["C", "2i", 0.0808, 0.0085, 0.1203], ["C", "2i", 0.159, 0.5781, 0.2141], ["C", "2i", 0.1956, 0.8571, 0.8013], ["C", "2i", 0.1875, 0.517, 0.1305], ["C", "2i", 0.2435, 0.8943, 0.9559], ["C", "2i", 0.3199, 0.8386, 0.8786], ["C", "2i", 0.3377, 0.6767, 0.2649], ["C", "2i", 0.3939, 0.5549, 0.0985], ["C", "2i", 0.4264, 0.3454, 0.8496], ["C", "2i", 0.4546, 0.2858, 0.7664], ["H", "2i", -0.0007, 0.5506, 0.2394], ["H", "2i", 0.0552, 0.0385, 0.5816], ["H", "2i", 0.0511, 0.4401, 0.0892], ["H", "2i", 0.1055, 0.049, 0.257], ["H", "2i", 0.1118, 0.4812, 0.5895], ["H", "2i", 0.2373, 0.9478, 0.1224], ["H", "2i", 0.24, 0.4103, 0.4202], ["H", "2i", 0.2509, 0.1678, 0.4051], ["H", "2i", 0.2565, 0.8128, 0.7413], ["H", "2i", 0.3178, 0.9614, 0.5884], ["H", "2i", 0.2684, 0.3144, 0.8758], ["H", "2i", 0.3283, 0.6265, 0.5551], ["H", "2i", 0.3452, 0.8775, 0.0146], ["H", "2i", 0.317, 0.2084, 0.7259], ["H", "2i", 0.4782, 0.781, 0.8788], ["O", "2i", 0.0672, 0.733, 0.381], ["O", "2i", 0.3924, 0.96, 0.3778], ["O", "2i", 0.4376, 0.6496, 0.4282], ["N", "2i", 0.1496, 0.9299, 0.5772], ["N", "2i", 0.1601, 0.2783, 0.4119], ["N", "2i", 0.1846, 0.6132, 0.5833], ["N", "2i", 0.405, 0.4864, 0.0131], ["S", "2i", 0.3061, 0.7602, 0.3711]], "relaxed_in": "r²SCAN+rVV10", "starting_structure": "a measured one from the Crystallography Open Database"}, "ground_state": {"method": "r²SCAN+rVV10", "program": "our DFT code", "energy_above_hull_meV_per_atom": 179, "magnetic_order": "none"}, "notes_on_the_results": {"notes": ["The basins leave out 2% of the cell, where the density is under 0.001 electrons per bohr³."]}, "run_times": {"this_property": ["Our DFT code, r²SCAN+rVV10 single point with Bader charges (72 atoms, 60 k-points): 50 s on 16 vCPUs (AMD EPYC)."]}}